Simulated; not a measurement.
{"formula": "Ba3Tm2O5Cl2", "space_group": "I4/mmm", "property": "band gap", "method": {"name": "HSE06, without phonons or spin–orbit coupling", "program": "our DFT code"}, "notes": ["Real 4f levels can lie within the gap, and absorb light below it.", "Coordinates of k are in the reciprocal axes of the conventional cell.", "The remaining notes are on the crystal's structure and ground state.", "Tm is calculated as trivalent, with its 4f electrons held in the core, so their moment and levels are left out. Its PAW file is pslibrary's, regenerated with an added f projector that was set by agreement with VASP.", "Tm's empty 4f level may really lie below the conduction band, and narrow the gap."], "values": {"band_gap_eV": 5.24, "gap_type": "indirect, but nearly direct", "valence_top_at": "zone-boundary point k = (0.5, 0.5, 0.5)", "conduction_bottom_at": "zone-boundary point k = (0, 0, 1)", "least_direct_gap_eV": 5.27, "least_direct_gap_at": "zone-boundary point k = (0, 0, 1)"}, "structure": {"cell": {"a": 4.365, "c": 24.783}, "sites": [["Ba", "2a", 0, 0, 0], ["Ba", "4e", 0, 0, 0.1609], ["Tm", "4e", 0, 0, 0.4159], ["O", "2b", 0, 0, 0.5], ["O", "8g", 0, 0.5, 0.0949], ["Cl", "4e", 0, 0, 0.2958]], "relaxed_in": "r²SCAN", "starting_structure": "a calculated one from the Open Quantum Materials Database"}, "ground_state": {"method": "r²SCAN", "program": "our DFT code", "energy_above_hull_meV_per_atom": 0, "band_gap_eV": 4.28, "magnetic_order_without_4f_moments": "none"}, "notes_on_the_results": {"on_the_method": {"known_error": "In our tests on crystals other than halides to which it gave 4 to 6 eV, HSE06 missed 14 measured band gaps by 0.4 eV on average, nearly always too narrow, and 28 edges of absorption by as much, either way."}}, "run_times": {"this_property": ["Our DFT code, HSE06 single point with band energies (12 atoms, 25 k-points, bands at 4 k-points): 61 s on 16 vCPUs (AMD EPYC)."]}}